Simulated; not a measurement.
{"formula": "AgTaWO6", "space_group": "R3", "property": "orbital make-up of the electronic states", "method": {"name": "r²SCAN, with Löwdin's projections of the states", "program": "our DFT code", "known_error": "In our tests on 61 crystals, our DFT code and VASP agreed within 0.05 eV on a centre and 1 point on a share nine times in ten, but another choice of orbitals often changes a share by 10 to 60% of itself, and typically moves a centre by 0.1 eV, or by 0.3 for an early metal's d and 0.7 for a metal's p."}, "notes": ["Our DFT code projects the states on free atoms' orbitals, made orthogonal by Löwdin's method, and our own script averages over energy, so counts and shares are approximate.", "A shell's centre is the mean energy of the middle 80% of its filled states, over all its element's atoms, and its marks are the means around their 10% and 90% points. Its count includes its share of the bonds, so a formally empty shell has one too.", "What a shell has below the lowest energy that is counted, as in the 2s bands of N, O and F, is left out, so its count can be short.", "Energies are from the valence-band top, and states are counted down to −12 eV. A shell may have gaps between its marks, so its centre is a mean and needn't be a level. Weight in a distant band can pull a mark far out, and the centre too.", "The shares of the highest filled and the lowest empty state are means over any states that are degenerate with them. Those within 0.3 eV can differ, since a flatter band nearby can outweigh that state.", "The rest of the states lies in shells that aren't named, such as most elements' outer s, or in no orbital, as between the atoms. Most metals' empty p shells aren't projected on, so their neighbours' counts and shares take in part of that weight.", "These states are calculated without spin–orbit coupling, which would split Ta 5d and W 5d.", "The remaining notes are on the crystal's structure and ground state.", "r²SCAN puts Cu's and Ag's filled d levels too high, so such a compound's gap is typically 0.8 to 1.5 eV too narrow, and can close.", "With spin–orbit coupling a gap in r²SCAN is usually too narrow, so it needn't be nearer the real one than the gap without."], "values": {"filled_shells": {"Ag 4d": {"electrons_per_atom": 9.9, "centre_eV": -1.19, "lower_mark_eV": -3.1, "upper_mark_eV": -0.3}, "Ta 5d": {"electrons_per_atom": 2.3, "centre_eV": -4.37, "lower_mark_eV": -6.4, "upper_mark_eV": -1.9}, "W 5d": {"electrons_per_atom": 3.0, "centre_eV": -5.04, "lower_mark_eV": -6.5, "upper_mark_eV": -2.7}, "O 2p": {"electrons_per_atom": 4.9, "centre_eV": -3.16, "lower_mark_eV": -5.9, "upper_mark_eV": -0.8}}, "shares_within_0.3_eV_of_the_valence_band_top_percent": {"Ag 4d": 53, "O 2p": 44, "Ta 5d": 1, "W 5d": 1, "the rest": 1}, "shares_within_0.3_eV_of_the_conduction_band_bottom_percent": {"W 5d": 50, "Ta 5d": 30, "O 2p": 17, "Ag 4d": 1, "the rest": 2}, "shares_of_the_highest_filled_state_percent": {"Ag 4d": 55, "O 2p": 43, "Ta 5d": 1, "the rest": 1}, "shares_of_the_lowest_empty_state_percent": {"W 5d": 50, "Ta 5d": 33, "O 2p": 14, "Ag 4d": 2, "the rest": 1}}, "structure": {"cell": {"a": 5.444, "c": 13.562}, "sites": [["Ag", "3a", 0, 0, 0], ["Ta", "3a", 0, 0, 0.2574], ["W", "3a", 0, 0, 0.7561], ["O", "9b", 0.0035, 0.462, 0.4923], ["O", "9b", 0.1174, 0.777, 0.329]], "relaxed_in": "r²SCAN", "starting_structure": "a calculated one, made by putting other elements into a structure from the Materials Project or the Crystallography Open Database and relaxing it with the learned potential PET-OMat"}, "ground_state": {"method": "r²SCAN", "program": "our DFT code", "energy_above_hull_meV_per_atom": 26, "magnetic_order": "none"}, "run_times": {"this_property": ["Our DFT code, r²SCAN single point with density of states (9 atoms, 6×6×6 k-mesh, 13×13×13 k-mesh for the density of states): 22 s on 16 vCPUs (AMD EPYC)."]}}